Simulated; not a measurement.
{"formula": "AgAlS2", "space_group": "P3m1", "property": "surface energy and band edges", "of": {"face": "(1 0 -1 0)", "terminations": ["AgS, with Al at 1.01 Å beneath it as cut", "S, with Al at 1.02 Å beneath it as cut"]}, "method": {"name": "r²SCAN on a slab", "program": "dft"}, "notes": ["The slab's two sides differ, so its energy and stress are their means, and any pair of numbers is in the order of the terminations.", "The slab is bare and stoichiometric. A learned potential (PET-OMat) chose its cut.", "The remaining notes are on the crystal's structure and ground state.", "The measured crystal that matches it was made under high pressure, and may be only metastable at normal pressure.", "A real form can lie above another if it is made at high pressure or temperature. DFT can also misrank two forms, as r²SCAN puts rutile above anatase, and hcp Co above bcc.", "r²SCAN puts Cu's and Ag's filled d levels too high, so such a compound's gap is typically 0.6 to 1.1 eV too narrow, and can close."], "caution": "Some of these results are doubtful; see the notes after them.", "values": {"mean_surface_energy_J_per_m2": null, "ionisation_energy_eV": null, "electron_affinity_eV": null}, "structure": {"cell": {"a": 3.518, "c": 6.852}, "sites": [["Ag", "1a", 0, 0, 0], ["Al", "1b", "1/3", "2/3", 0.4651], ["S", "1a", 0, 0, 0.6461], ["S", "1c", "2/3", "1/3", 0.2613]], "relaxed_in": "r²SCAN", "starting_structure": "a measured one from the Crystallography Open Database", "slab": {"atoms": 28, "thickness_A": 21.3, "surface_cell": {"a": 3.52, "b": 6.85, "gamma": 90.0}}}, "ground_state": {"method": "r²SCAN", "program": "dft", "energy_above_hull_meV_per_atom": 74, "magnetic_order": "none"}, "notes_on_the_results": {"notes": ["As cut, the slab has an electric field inside, from a polar cut or from charge that passes between its sides, and it wasn't relaxed. Another termination of this face needn't have one. Such a field tilts a slab's levels, and makes its energy depend on its thickness. So its figures are unreliable, and none is given as a value.", "The cut breaks 8.3 Ag–S (2.71 Å) and 8.3 Al–S (2.38 to 2.46 Å) bonds per nm², for the two new faces together.", "The remaining notes are on the crystal's structure and ground state.", "The crystal lies 74 meV per atom above another structure of this formula, a measured one (COD 1509153) in space group I-42d."], "on_the_method": {"known_error": "None applies, since it gives no value."}}, "run_times": {"this_property": ["The learned potential PET-OMat, first guess at the structure, which DFT may not use (4 atoms): 8 s on 4 vCPUs (Intel Xeon).", "The learned potential PET-OMat, screening and relaxations of candidate slabs, 4 runs (at most 128 atoms): from 28 s (1 face) to 3.7 min (12 faces) on 16 vCPUs, summing to 7.4 min.", "r²SCAN single point, 10 runs: from 19 s (40 atoms, 12 k-points, cell with vacuum) to 7.1 min (64 atoms, 64 k-points, cell with vacuum) on 16 vCPUs, summing to 18 min.", "r²SCAN single point, 10 runs: from 4 s (4 atoms, 162 k-points) to 53 s (4 atoms, 2,816 k-points) on 4 vCPUs (AMD EPYC), summing to 4.0 min.", "r²SCAN relaxation in a fixed cell, 4 runs (cell with vacuum): from 51 s (28 atoms, 9 k-points, 7 steps) to 9.6 min (64 atoms, 14 k-points, 9 steps) on 16 vCPUs (AMD EPYC), summing to 16 min.", "r²SCAN single point with band energies, 2 runs (cell with vacuum): 60 s (40 atoms, 12 k-points, bands at 20 k-points) and 4.5 min (64 atoms, 16 k-points, bands at 23 k-points) on 16 vCPUs (AMD EPYC).", "r²SCAN single point with band energies, 2 runs (4 atoms, bands at 1 k-point): 2 s (108 k-points) and 2 s (196 k-points) on 4 vCPUs (AMD EPYC).", "HSE06 single point with band energies (4 atoms, 196 k-points, bands at 4 k-points): 14 s on 16 vCPUs (AMD EPYC).", "Together these used 13 vCPU-hours.", "These runs were for 5 cuts of its faces together."]}}